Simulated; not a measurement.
{"material": "FeB₄ on 6H-SiC(0001)", "family": "contacts to silicon carbide", "design": {"semiconductor": "6H-SiC", "face": "(0001)", "contact": "FeB4"}, "name": "FeB₄ on 6H-SiC(0001)", "semiconductor": "6H-SiC", "semiconductor_face": "(0001)", "contact": "FeB4", "contact_structure": "relaxed from COD 1512396", "contact_space_group": "Pnnm", "spin": "none, so any magnetic order is left out", "terminating_element": null, "segregated_element": null, "method": "Periodic cells of alternating semiconductor and contact, each with two interfaces and its own orientation of the contact, which takes the strain. The learned potential PET-MAD chose each cell's endings and arrangement. Our DFT code then relaxed all but the semiconductor's middle in r²SCAN (PAW, 480 eV). A barrier joins r²SCAN's Fermi level to the bulk's HSE06 band edges through the electrostatic potential in that middle, with spin–orbit coupling in the valence edge. It is the named face's, and the interface energy is the mean of that face's and the opposite one's. The interface energy is against the bulk semiconductor and the strained contact, whose strain energy is the learned potential's, at the chemical potentials given, which are in the middle of any range that is left free, and against the pure element for any added atoms. That with no reservoir has each cell at the potentials that favour it least, of those that the two crystals allow. A relaxation has settled once its forces are under 0.12 eV/Å and the next step promises under 0.03 eV, or once they are under 0.35 eV/Å and two steps have gained under 0.03 eV.", "check_against_measurements": {"summary": "This method failed its comparison with measurements on such contacts. Against 8 published barriers of cleanly laid or reacted contacts on bare 6H-SiC, it was 0.39 eV off (root mean square), and 0.18 eV too high on average. Seven more, on oxygen-covered 3C-SiC, were 0.71 eV too low. Over all 15, the difference between two contacts was 0.51 eV off, which is worse than the 0.41 eV of predicting none, and had the right sign in only 12 of 23 pairs that differ by 0.2 eV or more. Most compounds, and interface energies, are unchecked. The calculated gaps are 0.11 to 0.14 eV under the measured ones in Hara's thesis (Kyoto University). So these values are this method's, and aren't known to be a real contact's.", "properties": {}}, "notes": ["with one cell, the barrier is that of the arrangement found, and another search could give a different one", "on this polar face the barrier is rough, as the potential's slope in the semiconductor's middle is followed in a straight line to the face", "every interface is clean and at 0 K; the search lets the outer 3 to 4 Å of each crystal mix, which for a reactive metal can take up most or all of the contact, as that may be only 11 Å thick", "the search is short and can miss the lowest arrangement, and the barriers have no image lowering or band bending", "the k-mesh is shifted to leave out the zone's centre, so states at a band's very edge aren't sampled; a negative barrier means that the Fermi level lies in the band, and its size is rough", "VASP supplied the band edges' small steps from the k-mesh to the true extrema, and the spin–orbit shift", "the search could add or remove outer atoms, so the element that meets the contact needn't be the one that usually ends this face"], "electron_barrier_eV": 0.19, "hole_barrier_eV": 2.72, "hse06_band_gap_eV": 2.91, "interface_energy_J_per_m2": 1.85, "interface_energy_with_no_reservoir_J_per_m2": 2.42, "values_are": "means over the cells", "cells_without_a_result": 0, "barrier_standard_error_eV": 0.27, "barrier_standard_error_is": "from the 0.27 eV by which such a contact's cells usually scatter", "chemical_potentials_against_the_elements_eV": {"Si": -0.36, "C": -0.36, "Fe": -0.23, "B": -0.06}, "cells": [{"contact_face": "(100)", "contact_strains_percent": [2.6, 1.5], "area_angstrom2": 32.8, "formula": "C32B40Fe14Si36", "electron_barrier_eV": 0.19, "hole_barrier_eV": 2.72, "interface_energy_J_per_m2": 1.85, "rough_electron_barrier_at_the_opposite_face_eV": 1.3, "k_mesh": [6, 6, 1], "largest_force_eV_per_angstrom": 0.095, "relaxation_settled": true, "thickest_mixed_layer_angstrom": 0.0, "contact_atoms": 54, "contact_atoms_over_3.6_angstrom_from_the_semiconductors": 32, "structure_from_the_learned_potential": {"lattice_angstrom": [[6.153, 0.0, 0.0], [-3.077, 5.329, 0.0], [0.003, 1.691, 34.272]], "species": ["B", "B", "Fe", "Fe", "B", "B", "B", "B", "B", "B", "B", "B", "Fe", "Fe", "Fe", "Si", "Si", "Si", "Si", "C", "C", "C", "C", "Si", "Si", "Si", "Si", "C", "C", "C", "C", "Si", "Si", "Si", "Si", "C", "C", "C", "C", "Si", "Si", "Si", "Si", "C", "C", "C", "C", "Si", "Si", "Si", "Si", "C", "C", "C", "C", "Si", "Si", "Si", "Si", "C", "C", "C", "C", "Si", "Si", "Si", "Si", "C", "C", "C", "C", "Si", "Si", "Si", "Si", "C", "C", "C", "C", "Si", "Si", "Si", "Si", "Fe", "Fe", "Fe", "B", "B", "B", "B", "B", "B", "B", "B", "Fe", "Fe", "B", "B", "B", "B", "B", "B", "B", "B", "Fe", "Fe", "B", "B", "B", "B", "B", "B", "B", "B", "Fe", "Fe", "B", "B", "B", "B", "B", "B"], "cartesian_positions_angstrom": [[3.08, 1.474, -14.197], [0.002, 1.477, -14.183], [0.001, 3.381, -13.474], [3.08, 3.427, -13.412], [3.077, 0.069, -12.691], [0.001, 0.057, -12.544], [3.079, 1.783, -12.26], [1.57, 4.419, -12.212], [-1.568, 4.42, -12.208], [0.001, 1.779, -12.06], [1.525, 2.687, -12.09], [-1.52, 2.687, -12.088], [1.684, 0.795, -11.23], [4.474, 0.795, -11.23], [0.001, 3.78, -11.083], [0.001, 1.777, -9.817], [3.078, 1.966, -9.736], [-1.754, 4.344, -9.715], [1.751, 4.35, -9.714], [-0.001, 1.777, -7.903], [3.076, 1.772, -7.861], [1.549, 4.442, -7.848], [-1.55, 4.442, -7.848], [-0.001, 5.323, -7.259], [1.533, 2.661, -7.236], [-1.536, 2.66, -7.236], [-0.001, 0.011, -7.22], [-0.002, 0.006, -5.337], [4.616, 2.662, -5.346], [3.075, -0.001, -5.357], [1.534, 2.662, -5.347], [1.535, 4.441, -4.718], [3.076, 1.773, -4.72], [-1.537, 4.442, -4.718], [-0.001, 1.778, -4.71], [1.538, 4.441, -2.831], [3.077, 1.776, -2.831], [-1.538, 4.441, -2.831], [0.0, 1.776, -2.831], [0.0, 3.553, -2.204], [1.538, 0.888, -2.204], [3.077, 3.553, -2.204], [4.615, 0.888, -2.204], [0.0, 3.553, -0.317], [1.538, 0.888, -0.317], [3.077, 3.553, -0.317], [4.615, 0.888, -0.317], [0.0, 0.0, 0.314], [4.615, 2.664, 0.314], [3.077, 0.0, 0.314], [1.538, 2.664, 0.314], [0.0, 0.0, 2.206], [4.615, 2.664, 2.206], [3.077, 0.0, 2.206], [1.538, 2.664, 2.206], [0.0, 3.553, 2.831], [1.538, 0.888, 2.831], [3.077, 3.553, 2.831], [4.615, 0.888, 2.831], [-0.001, 3.553, 4.73], [1.538, 0.889, 4.728], [3.078, 3.554, 4.73], [4.615, 0.888, 4.73], [1.538, 4.439, 5.34], [3.076, 1.777, 5.34], [-1.538, 4.444, 5.343], [0.001, 1.777, 5.34], [0.0, 1.778, 7.248], [3.076, 1.778, 7.247], [1.538, 4.437, 7.249], [-1.538, 4.448, 7.254], [4.615, 2.663, 7.846], [0.012, 5.335, 7.855], [3.065, 5.334, 7.854], [1.539, 2.662, 7.874], [4.612, 2.653, 9.724], [3.104, 0.027, 9.771], [6.12, 0.027, 9.772], [1.537, 2.654, 9.809], [-1.541, 4.462, 10.229], [0.009, 1.787, 10.408], [3.066, 1.788, 10.409], [1.537, 4.411, 10.444], [-1.534, 2.868, 11.844], [-0.171, 5.08, 12.025], [-2.9, 5.08, 12.026], [3.085, 1.698, 12.634], [-0.004, 1.696, 12.636], [4.617, 0.79, 12.892], [3.032, 3.416, 13.021], [0.051, 3.415, 13.022], [1.542, 0.827, 13.038], [1.54, 4.413, 13.286], [-1.537, 4.447, 13.473], [1.543, 2.468, 14.126], [4.615, 2.434, 14.195], [4.618, 0.506, 14.877], [1.542, 0.511, 14.929], [1.541, 4.18, 15.194], [-1.534, 4.158, 15.242], [3.085, 1.485, 15.311], [0.001, 1.485, 15.309], [3.076, 3.174, 15.625], [0.006, 3.173, 15.629], [0.004, 5.132, 16.391], [3.078, 5.131, 16.387], [3.076, 1.775, 17.144], [0.006, 1.778, 17.141], [3.076, 3.453, 17.482], [0.009, 3.456, 17.488], [1.539, 0.788, 17.538], [4.626, 0.792, 17.534], [1.546, 4.445, 17.868], [-1.54, 4.442, 17.867], [1.545, 2.474, 18.616], [4.615, 2.477, 18.614], [1.533, 0.508, 19.368], [4.628, 0.507, 19.364], [1.546, 4.15, 19.726], [-1.534, 4.15, 19.724], [3.083, 1.486, 19.797], [0.004, 1.522, 19.855]]}, "structure_relaxed_in_r2scan": {"lattice_angstrom": [[6.153, 0.0, 0.0], [-3.077, 5.329, 0.0], [0.001, 1.647, 34.249]], "species": ["B", "B", "Fe", "Fe", "B", "B", "B", "B", "B", "B", "B", "B", "Fe", "Fe", "Fe", "Si", "Si", "Si", "Si", "C", "C", "C", "C", "Si", "Si", "Si", "Si", "C", "C", "C", "C", "Si", "Si", "Si", "Si", "C", "C", "C", "C", "Si", "Si", "Si", "Si", "C", "C", "C", "C", "Si", "Si", "Si", "Si", "C", "C", "C", "C", "Si", "Si", "Si", "Si", "C", "C", "C", "C", "Si", "Si", "Si", "Si", "C", "C", "C", "C", "Si", "Si", "Si", "Si", "C", "C", "C", "C", "Si", "Si", "Si", "Si", "Fe", "Fe", "Fe", "B", "B", "B", "B", "B", "B", "B", "B", "Fe", "Fe", "B", "B", "B", "B", "B", "B", "B", "B", "Fe", "Fe", "B", "B", "B", "B", "B", "B", "B", "B", "Fe", "Fe", "B", "B", "B", "B", "B", "B"], "cartesian_positions_angstrom": [[3.077, 1.493, -14.21], [-0.0, 1.486, -14.158], [-0.003, 3.411, -13.496], [3.079, 3.425, -13.416], [3.078, 0.051, -12.644], [0.0, 0.065, -12.535], [3.077, 1.778, -12.247], [1.576, 4.406, -12.156], [-1.576, 4.406, -12.154], [-0.0, 1.815, -11.992], [1.548, 2.694, -12.061], [-1.548, 2.693, -12.057], [1.67, 0.806, -11.205], [4.483, 0.806, -11.204], [0.001, 3.697, -11.07], [-0.001, 1.75, -9.793], [3.076, 1.879, -9.745], [-1.731, 4.389, -9.737], [1.734, 4.39, -9.737], [-0.0, 1.768, -7.877], [3.076, 1.777, -7.861], [1.555, 4.432, -7.851], [-1.553, 4.432, -7.851], [0.001, 5.317, -7.276], [1.532, 2.656, -7.238], [-1.534, 2.656, -7.239], [0.001, 0.002, -7.222], [-0.0, 0.005, -5.331], [4.616, 2.663, -5.34], [3.077, -0.001, -5.36], [1.536, 2.663, -5.34], [1.537, 4.441, -4.726], [3.076, 1.773, -4.728], [-1.536, 4.442, -4.726], [-0.001, 1.778, -4.718], [1.538, 4.441, -2.831], [3.077, 1.776, -2.831], [-1.538, 4.441, -2.831], [0.0, 1.776, -2.831], [0.0, 3.553, -2.204], [1.538, 0.888, -2.204], [3.077, 3.553, -2.204], [4.615, 0.888, -2.204], [0.0, 3.553, -0.317], [1.538, 0.888, -0.317], [3.077, 3.553, -0.317], [4.615, 0.888, -0.317], [0.0, 0.0, 0.314], [4.615, 2.664, 0.314], [3.077, 0.0, 0.314], [1.538, 2.664, 0.314], [0.0, 0.0, 2.206], [4.615, 2.664, 2.206], [3.077, 0.0, 2.206], [1.538, 2.664, 2.206], [0.0, 3.553, 2.831], [1.538, 0.888, 2.831], [3.077, 3.553, 2.831], [4.615, 0.888, 2.831], [0.001, 3.553, 4.724], [1.539, 0.888, 4.723], [3.075, 3.552, 4.724], [4.614, 0.883, 4.725], [1.538, 4.437, 5.354], [3.077, 1.776, 5.347], [-1.539, 4.441, 5.348], [-0.001, 1.775, 5.344], [-0.003, 1.78, 7.236], [3.078, 1.78, 7.24], [1.538, 4.432, 7.25], [-1.538, 4.449, 7.246], [4.615, 2.668, 7.864], [0.011, 5.337, 7.866], [3.065, 5.337, 7.865], [1.537, 2.651, 7.888], [4.615, 2.663, 9.721], [3.105, 0.022, 9.758], [6.123, 0.021, 9.757], [1.538, 2.626, 9.804], [-1.539, 4.476, 10.27], [-0.008, 1.778, 10.424], [3.085, 1.778, 10.425], [1.538, 4.382, 10.423], [-1.538, 2.891, 11.81], [-0.026, 5.073, 12.067], [-3.048, 5.074, 12.07], [3.102, 1.666, 12.663], [-0.025, 1.666, 12.664], [4.615, 0.75, 12.987], [3.04, 3.382, 12.995], [0.039, 3.382, 12.992], [1.539, 0.787, 12.966], [1.539, 4.353, 13.324], [-1.537, 4.396, 13.394], [1.539, 2.424, 14.149], [4.615, 2.4, 14.214], [4.615, 0.48, 14.94], [1.54, 0.487, 14.941], [1.538, 4.141, 15.188], [-1.536, 4.143, 15.19], [3.075, 1.457, 15.314], [0.004, 1.457, 15.31], [3.072, 3.148, 15.597], [0.006, 3.146, 15.603], [0.001, 5.099, 16.394], [3.077, 5.098, 16.389], [3.074, 1.722, 17.163], [0.005, 1.726, 17.157], [3.074, 3.407, 17.465], [0.003, 3.412, 17.472], [1.532, 0.738, 17.562], [4.622, 0.741, 17.558], [1.544, 4.392, 17.848], [-1.542, 4.389, 17.843], [1.538, 2.441, 18.596], [4.617, 2.441, 18.591], [1.526, 0.481, 19.389], [4.63, 0.479, 19.387], [1.533, 4.114, 19.737], [-1.53, 4.113, 19.732], [3.079, 1.469, 19.819], [0.001, 1.487, 19.878]]}}], "notes_on_the_results": {"notes": ["the search could add or remove atoms at the chemical potentials given, as if from a reservoir, and the interface energy includes what that gained; had the two crystals been their only source, with pure elements left over, the same cells would give 2.42 J/m², or less if those elements reacted in turn"]}, "run_times": ["structure search with the learned potential PET-MAD, 2 runs (122 to 196 atoms): 1,018 to 2,181 s each on 16 vCPUs (AMD EPYC).", "r²SCAN relaxation in our DFT code (122 atoms): 518 s on 16 vCPUs (Intel Xeon).", "r²SCAN single point in our DFT code (122 atoms): 364 s on 16 vCPUs (AMD EPYC)."]}